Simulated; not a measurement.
{"material": "amorphous SiO₂/largely crystalline HfO₂ with an oxide layer of 75% Na and 25% Ti", "family": "dipole layers between amorphous silica and largely crystalline hafnia", "design": {"dopant": "Ti", "codopant": "Na", "share": 75}, "added_cations_1e14_per_cm2": {"Na": 5.44, "Ti": 1.81}, "method": "Learned potentials made this structure. NEP89 quenched the two films, and PET-MAD relaxed them, and then, with every mass set to 25 u, melted the middle of the stack at 5000 K, held it at 3200 K for 4.5 ps, cooled it to 1400 K in 9 ps and then to 100 K, and relaxed it. r²SCAN at 500 eV (PAW, Γ point, dipole correction) then relaxed it for up to 12 steps, towards 0.12 eV/Å. Atoms tagged 0 stayed where the potentials put them, and those tagged 2 moved as one body. The undoped stacks' and crystalline oxides' values were calculated beforehand in the DFT code, with the same PAW files. A threshold shift is the vacuum step of a blank, which is the same stack with a layer of HfO₂, less this stack's.", "check_against_measurements": "This method missed its check: for six elements, differences between mean shifts were 0.32 V off, where 0.25 was allowed and predicting no change gives 0.44. That supports a large change's direction, and not its size. The other quantities are unchecked. No measured shift was compared for Na. Measured with Ti alone, in other stacks: about +0.25 V for 1 nm of its oxide (Maeng et al., Applied Physics Letters 96, 082905, 2010).", "limits": "There is no silicon channel, gate metal or fixed charge, and the layer was put at the interface by hand. The potentials have no explicit long-range electrostatics. PET-MAD's energies favour large dipoles more than r²SCAN's do, so it probably exaggerates differences between layers. The slab's free faces can set its gap. The melt's height is fixed by an assumed volume for each oxide, which the added thickness mostly repeats.", "note": "This is one small glass. Its step scatters from glass to glass by 0.6 to 1.2 V, depending on the layer, so only the mean of many is a prediction. A state's shares are as the DFT code divides it among the atoms, and another division would give other shares.", "zero_of_the_shifts": "The blank only adds HfO₂ to HfO₂, which should shift nothing, yet its vacuum step lies 0.26 ± 0.05 V from that of the stack with no layer, for an unknown cause. So the zero of these shifts is unsure by about that much, and those from the blank were mostly more negative than the measured ones.", "threshold_shift_of_all_cells_V": {"mean": -1.309, "standard_error": 0.075, "cells": 128, "mean_from_the_stack_with_no_layer": -1.045}, "r2SCAN": {"vacuum_step_hafnia_less_silica_eV": -0.812, "slab_gap_eV": 3.306, "highest_filled_state_shares": {"O": 0.94, "Si": 0.04, "Hf": 0.01, "Na": 0.02, "Ti": 0.0}, "lowest_empty_state_shares": {"O": 0.21, "Si": 0.0, "Hf": 0.04, "Na": 0.0, "Ti": 0.75}, "threshold_shift_V": -0.878, "largest_force_left_eV_per_angstrom": 0.371, "dopants": {"Na": {"effective_coordination_number": 3.92, "oxygen_bond_angstrom": 2.432, "share_of_its_oxygens_on_Si": 0.6, "share_of_its_oxygens_on_Hf": 0.5}, "Ti": {"effective_coordination_number": 4.53, "oxygen_bond_angstrom": 1.874, "share_of_its_oxygens_on_Si": 0.3, "share_of_its_oxygens_on_Hf": 0.7}}, "Si_O_Si_bridges": 44, "oxygens_on_one_Si": 8, "O_O_bonds": 0}, "structure_from_the_learned_potentials": {"cell_angstrom": [10.5, 10.5, 28.0], "elements": "O O O O O O O O O Si O O Si Si O Si Si Si O O O O O O O Si O O O O O Si O O O O O O O O O O Si Si Si O Si O O O Si O O O Si Si O O Si Si Si O Si O Si Si O O Si O Si Si O Hf O O O O O O O Hf Hf O O O Hf Hf O Hf O O O Hf Hf O Hf O O O Hf O O O O O O Hf O O O O Hf O O Hf O Hf Hf O O O O Hf O Hf O O O O O Hf O Hf Hf O Hf Hf O Hf O Hf O O Na O Na O Ti Na O O O Na O Na Na O Ti", "tags": "100100010010101110101101110110001101111000110010000000101110111110110000222121121221112121122211111112121211212221111122122112111222221221222122111111111111111", "positions_angstrom": [[4.397, 3.047, 8.441], [7.977, 2.748, 6.714], [0.426, 9.484, 7.296], [3.158, 0.463, 12.039], [2.584, 2.646, 5.586], [4.185, 0.449, 6.047], [9.515, 9.741, 5.109], [1.588, 5.749, 9.746], [2.039, 4.202, 7.612], [7.746, 1.691, 7.909], [5.429, 0.24, 13.062], [6.371, 1.012, 7.452], [3.326, 1.879, 8.855], [0.568, 9.525, 5.669], [5.382, 3.069, 13.241], [5.098, 4.384, 9.113], [0.835, 5.562, 11.262], [9.56, 9.828, 8.084], [6.814, 10.376, 9.919], [1.297, 8.131, 5.172], [8.207, 6.192, 10.037], [4.289, 0.706, 9.376], [8.597, 4.931, 5.472], [8.701, 6.593, 12.73], [7.549, 2.32, 9.356], [1.231, 3.385, 13.26], [0.085, 3.268, 6.084], [7.159, 4.711, 12.053], [4.984, 4.253, 10.73], [8.351, 9.051, 7.328], [9.152, 0.88, 7.914], [5.559, 10.349, 6.705], [7.362, 1.512, 14.275], [9.881, 4.789, 11.21], [2.138, 6.81, 7.348], [2.464, 2.31, 10.147], [9.731, 9.264, 9.584], [6.825, 1.904, 11.706], [1.722, 4.616, 12.235], [9.245, 4.48, 8.056], [2.243, 1.184, 7.738], [7.773, 6.522, 7.423], [8.469, 5.558, 11.54], [4.283, 9.803, 12.29], [9.147, 3.828, 6.548], [1.614, 5.299, 5.289], [6.214, 1.654, 13.159], [8.038, 7.598, 5.086], [1.598, 0.23, 5.336], [6.657, 4.666, 8.683], [1.607, 3.85, 6.094], [4.051, 5.562, 8.606], [10.165, 6.702, 6.452], [6.602, 9.758, 5.565], [7.562, 1.206, 10.516], [1.216, 6.734, 6.013], [1.114, 0.11, 10.53], [3.887, 8.678, 13.305], [5.285, 9.96, 9.478], [2.69, 1.112, 6.169], [5.542, 4.444, 12.249], [0.771, 7.05, 11.864], [10.091, 10.192, 10.893], [4.73, 9.171, 10.799], [1.979, 1.269, 11.304], [8.066, 5.465, 8.604], [1.024, 2.045, 12.308], [9.079, 0.923, 10.911], [8.619, 6.443, 6.05], [5.19, 9.317, 7.937], [2.451, 5.576, 8.36], [8.099, 9.102, 5.716], [5.675, 3.9, 21.096], [4.205, 7.401, 22.484], [2.91, 2.154, 22.859], [7.036, 9.215, 19.278], [5.352, 9.15, 22.909], [9.425, 7.138, 17.07], [9.641, 2.066, 18.703], [8.205, 3.902, 20.906], [1.464, 7.264, 17.239], [6.792, 5.65, 21.387], [1.541, 2.153, 21.384], [2.784, 4.049, 16.664], [5.242, 5.429, 15.802], [2.13, 2.15, 19.05], [1.542, 9.152, 21.381], [8.266, 7.442, 18.757], [0.103, 2.15, 22.91], [2.729, 0.25, 18.581], [3.921, 8.778, 18.017], [2.911, 9.155, 22.856], [2.909, 5.656, 22.857], [4.205, 0.4, 22.486], [2.961, 3.994, 18.612], [7.134, 2.142, 19.288], [5.95, 2.175, 17.519], [9.537, 9.185, 18.547], [6.606, 7.408, 17.509], [5.034, 2.34, 15.763], [5.766, 9.327, 17.645], [2.955, 7.402, 20.899], [4.109, 5.953, 18.584], [5.35, 5.65, 22.909], [0.008, 3.629, 14.205], [8.16, 5.653, 22.863], [7.273, 3.846, 17.229], [8.63, 3.816, 18.776], [0.425, 3.903, 21.097], [7.101, 5.606, 19.282], [0.426, 7.403, 21.096], [0.104, 9.152, 22.909], [9.456, 7.402, 22.489], [1.735, 9.146, 19.341], [4.659, 0.664, 18.081], [5.809, 5.461, 17.678], [2.591, 3.082, 14.094], [7.696, 10.266, 15.203], [4.204, 3.9, 22.487], [8.205, 0.402, 20.904], [1.737, 10.358, 16.897], [8.162, 2.154, 22.864], [8.207, 7.401, 20.905], [4.123, 3.921, 15.029], [1.631, 5.544, 19.17], [6.793, 2.152, 21.389], [9.539, 5.766, 19.188], [0.313, 8.166, 14.79], [7.208, 0.475, 17.262], [2.955, 0.402, 20.9], [5.677, 0.402, 21.097], [9.458, 0.4, 22.488], [0.426, 0.402, 21.093], [1.54, 5.654, 21.383], [2.728, 7.389, 18.77], [5.352, 2.151, 22.914], [6.793, 9.152, 21.386], [8.572, 0.45, 18.83], [5.679, 7.401, 21.096], [9.455, 3.901, 22.49], [8.161, 9.154, 22.862], [0.223, 8.947, 16.672], [2.953, 3.902, 20.902], [0.102, 5.652, 22.911], [8.559, 3.845, 15.093], [8.192, 8.756, 14.081], [0.86, 2.63, 16.147], [4.904, 3.609, 18.407], [9.73, 8.021, 13.351], [2.711, 6.801, 13.199], [9.441, 10.367, 16.104], [5.898, 9.43, 15.687], [4.666, 5.379, 13.203], [1.489, 8.215, 9.897], [10.063, 4.262, 17.218], [5.719, 7.358, 14.32], [3.673, 10.342, 15.1], [10.046, 9.447, 12.27], [0.138, 5.858, 17.737]]}, "structure_after_r2SCAN": {"cell_angstrom": [10.5, 10.5, 28.0], "elements": "O O O O O O O O O Si O O Si Si O Si Si Si O O O O O O O Si O O O O O Si O O O O O O O O O O Si Si Si O Si O O O Si O O O Si Si O O Si Si Si O Si O Si Si O O Si O Si Si O Hf O O O O O O O Hf Hf O O O Hf Hf O Hf O O O Hf Hf O Hf O O O Hf O O O O O O Hf O O O O Hf O O Hf O Hf Hf O O O O Hf O Hf O O O O O Hf O Hf Hf O Hf Hf O Hf O Hf O O Na O Na O Ti Na O O O Na O Na Na O Ti", "tags": "100100010010101110101101110110001101111000110010000000101110111110110000222121121221112121122211111112121211212221111122122112111222221221222122111111111111111", "positions_angstrom": [[4.425, 3.034, 8.441], [7.977, 2.748, 6.714], [0.426, 9.484, 7.296], [2.834, 0.09, 11.709], [2.584, 2.646, 5.586], [4.185, 0.449, 6.047], [9.515, 9.741, 5.109], [1.613, 5.743, 9.743], [2.039, 4.202, 7.612], [7.746, 1.691, 7.909], [4.984, 0.374, 13.172], [6.371, 1.012, 7.452], [3.348, 1.87, 8.852], [0.568, 9.525, 5.669], [5.527, 3.099, 13.226], [5.098, 4.387, 9.108], [0.932, 5.451, 11.232], [9.56, 9.828, 8.084], [6.83, 10.264, 9.782], [1.297, 8.131, 5.172], [8.293, 6.158, 10.045], [4.28, 0.668, 9.364], [8.597, 4.931, 5.472], [8.842, 6.482, 12.764], [7.616, 2.24, 9.407], [1.485, 3.419, 13.278], [0.085, 3.268, 6.084], [7.267, 4.628, 11.974], [5.013, 4.277, 10.726], [8.351, 9.051, 7.328], [9.152, 0.88, 7.914], [5.559, 10.349, 6.705], [7.412, 1.287, 13.953], [9.978, 4.698, 11.193], [2.138, 6.81, 7.348], [2.546, 2.345, 10.168], [9.64, 9.281, 9.597], [6.372, 1.657, 11.504], [1.921, 4.546, 12.132], [9.245, 4.48, 8.056], [2.243, 1.184, 7.738], [7.773, 6.522, 7.423], [8.582, 5.496, 11.53], [4.133, 9.751, 12.26], [9.147, 3.828, 6.548], [1.614, 5.299, 5.289], [6.093, 1.572, 13.088], [8.038, 7.598, 5.086], [1.598, 0.23, 5.336], [6.657, 4.666, 8.683], [1.607, 3.85, 6.094], [4.051, 5.562, 8.606], [10.165, 6.702, 6.452], [6.602, 9.758, 5.565], [7.441, 1.078, 10.514], [1.216, 6.734, 6.013], [0.757, 0.554, 10.29], [3.856, 8.576, 13.264], [5.272, 9.917, 9.467], [2.69, 1.112, 6.169], [5.652, 4.44, 12.209], [0.855, 6.898, 11.931], [10.01, 10.225, 10.88], [4.771, 9.145, 10.823], [1.867, 1.297, 11.208], [8.066, 5.465, 8.604], [1.175, 2.042, 12.432], [8.796, 0.691, 11.258], [8.619, 6.443, 6.05], [5.19, 9.317, 7.937], [2.451, 5.576, 8.36], [8.099, 9.102, 5.716], [6.202, 3.857, 20.985], [4.732, 7.358, 22.372], [3.436, 2.111, 22.747], [7.524, 9.186, 19.154], [5.879, 9.108, 22.798], [9.864, 7.059, 16.947], [10.106, 2.019, 18.551], [8.731, 3.859, 20.795], [1.913, 7.253, 17.118], [7.318, 5.608, 21.276], [2.068, 2.111, 21.272], [3.145, 4.086, 16.632], [5.641, 5.407, 15.74], [2.62, 2.1, 18.949], [2.069, 9.11, 21.27], [8.745, 7.4, 18.643], [0.63, 2.108, 22.799], [3.195, 0.207, 18.447], [4.387, 8.711, 17.781], [3.437, 9.112, 22.745], [3.435, 5.614, 22.746], [4.732, 0.358, 22.375], [3.447, 3.963, 18.557], [7.612, 2.093, 19.157], [6.404, 2.138, 17.378], [9.998, 9.172, 18.349], [7.083, 7.352, 17.423], [5.391, 2.365, 15.7], [6.247, 9.275, 17.504], [3.482, 7.36, 20.788], [4.592, 5.905, 18.528], [5.877, 5.607, 22.798], [0.299, 3.797, 14.222], [8.686, 5.61, 22.751], [7.728, 3.825, 17.114], [9.098, 3.783, 18.658], [0.952, 3.86, 20.986], [7.61, 5.551, 19.168], [0.953, 7.36, 20.985], [0.63, 9.109, 22.798], [9.983, 7.359, 22.378], [2.261, 9.104, 19.235], [5.134, 0.601, 17.961], [6.271, 5.416, 17.594], [2.86, 3.158, 14.088], [8.073, 10.23, 14.969], [4.731, 3.857, 22.376], [8.732, 0.359, 20.793], [2.149, 10.288, 16.792], [8.688, 2.111, 22.752], [8.733, 7.358, 20.793], [4.446, 3.95, 15.009], [2.118, 5.526, 19.07], [7.319, 2.11, 21.278], [10.043, 5.746, 19.106], [0.599, 8.004, 14.633], [7.663, 0.435, 17.085], [3.482, 0.36, 20.789], [6.204, 0.36, 20.986], [9.984, 0.358, 22.376], [0.953, 0.359, 20.982], [2.067, 5.611, 21.272], [3.211, 7.36, 18.634], [5.878, 2.108, 22.802], [7.32, 9.109, 21.275], [9.009, 0.427, 18.703], [6.206, 7.358, 20.984], [9.982, 3.859, 22.379], [8.688, 9.112, 22.75], [0.598, 8.904, 16.508], [3.479, 3.86, 20.791], [0.629, 5.61, 22.8], [9.049, 4.618, 15.147], [8.531, 8.836, 13.723], [1.192, 2.596, 16.094], [5.371, 3.552, 18.314], [10.054, 7.93, 13.176], [2.742, 6.668, 13.335], [9.868, 10.292, 15.818], [6.356, 9.302, 15.536], [4.84, 5.41, 13.19], [1.742, 8.43, 10.513], [10.502, 4.249, 17.132], [5.956, 7.291, 14.158], [3.967, 9.963, 15.167], [10.574, 9.359, 12.078], [0.628, 5.824, 17.656]]}, "run_times": ["melt and quench of 2 cells with the learned potential PET-MAD, 64 runs (159 atoms): 2,550 to 6,234 s each on 4 vCPUs (AMD EPYC, Intel Xeon).", "r²SCAN relaxation, 128 runs (159 atoms): 99 to 938 s each on 16 vCPUs (AMD EPYC, Intel Xeon).", "HSE06 single point, 4 runs (159 atoms): 542 to 815 s each on 16 vCPUs (AMD EPYC, Intel Xeon)."]}